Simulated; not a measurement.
{"formula": "KNa2TaO4", "space_group": "I-42m", "property": "refractive index and optical absorption", "method": {"name": "r²SCAN by independent particles, moved to HSE06's gap, without excitons, local fields, phonons or spin–orbit coupling", "program": "dft", "known_error": "In our tests on 54 crystals with direct gaps over 1.2 eV, it missed the refractive index measured below the gap by 3% on average, while Abbe numbers were about a quarter too high, and absorption near the edge was often only half the measured."}, "notes": ["The onsets share the error of HSE06's gap. In our tests on 35 oxides of early transition metals to which it gave over 4 eV, HSE06's gap was always wider than the measured one, mostly an edge of absorption, by 1.0 eV on average.", "The remaining notes are on the crystal's structure and ground state.", "In a wide-gap oxide of Ti, V, Nb, Ta, Mo or W, the gap in r²SCAN is typically 0 to 15% below the measured edge of absorption, by our tests."], "values": {"refractive_index_at_long_wavelengths": 1.67, "electronic_permittivity": 2.78, "refractive_index_at_589_nm": 1.69, "birefringence_at_long_wavelengths": 0.001, "birefringence_at_589_nm": 0.001, "abbe_number": 46, "onset_of_direct_absorption_at_1_per_μm_eV": 6.5, "onset_above_band_gap_eV": 0.82, "onset_of_direct_absorption_at_10_per_μm_eV": 7.22, "direct_absorption_at_589_nm_per_μm": 0, "efficiency_of_an_ideal_solar_cell_0.5_μm_thick_by_direct_absorption_percent": 0.0}, "structure": {"cell": {"a": 5.856, "c": 7.474}, "sites": [["K", "2a", 0, 0, 0], ["Na", "4d", 0, 0.5, 0.25], ["Ta", "2b", 0, 0, 0.5], ["O", "8i", 0.1852, 0.1852, 0.3598]], "relaxed_in": "r²SCAN", "starting_structure": "a calculated one from the Alexandria database"}, "ground_state": {"method": "r²SCAN", "program": "dft", "energy_above_hull_meV_per_atom": 39, "magnetic_order": "none"}, "notes_on_the_results": {"notes": ["Every transition is moved up by 0.98 eV, which makes the least direct gap 5.97 eV, as in HSE06. The band gap in HSE06 is 5.67 eV, and without phonons nothing is absorbed between the two.", "The transition across r²SCAN's least direct gap, at Γ, is weak: its Kane energy 2|p|²/m is 0.01 eV, as a mean over polarisations (0.02 across c and 0.00 along c). That is summed over the 2 transitions within about 0.03 eV of the lowest. The first transition at that point whose mean Kane energy is 1 eV or more lies 1.51 eV higher.", "Direct absorption that is under 1 per μm, but can still matter in a thick piece, begins at the least direct gap of 5.97 eV.", "Some polarisation reaches 1 per μm at 6.46 eV, and at 6.55 eV all of them do, a spread of 0.09 eV. By axis, it is first reached at 6.55 eV across c and 6.46 eV along c.", "Up to 13 eV, the mean ε₂, smoothed by 0.1 eV, has peaks of 6.2 at 8.1 eV, 5.4 at 8.8 eV and 5.1 at 10.0 eV."]}, "run_times": {"this_property": ["HSE06 single point with band energies (8 atoms, 75 k-points, bands at 4 k-points): 15 s on 16 vCPUs (Intel Xeon).", "r²SCAN single point with independent-particle optics (8 atoms, 5×5×5 k-mesh, 64 bands, k·p interpolation between the k-points): 28 s on 4 vCPUs (Intel Xeon).", "r²SCAN single point with independent-particle optics (8 atoms, 5×5×5 k-mesh, 1 k-point for the optics, 22 empty bands): 9 s on 4 vCPUs (Intel Xeon).", "Together these used 6.5 vCPU-minutes."]}}